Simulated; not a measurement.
{"formula": "CoSc7I12", "space_group": "R-3", "property": "refractive index and optical absorption", "method": {"name": "r²SCAN+rVV10 by independent particles, moved to HSE06's gap, without excitons, local fields, phonons or spin–orbit coupling", "program": "dft"}, "notes": ["The onsets share the error of HSE06's gap. In our tests on eight compounds of Cr, Fe, Co or Ni without moments, HSE06's gap was always wider than the measured one, by 0.5 to 2.3 eV, about as much as it lay above plain r²SCAN's.", "Coordinates of k are in the reciprocal axes of the conventional cell."], "caution": "Some of these results are doubtful; see the notes after them.", "values": {"refractive_index_at_long_wavelengths": 2.77, "electronic_permittivity": 7.69, "refractive_index_at_589_nm": 2.35, "refractive_index_at_589_nm_by_polarisation": {"across c": 2.52, "along c": 2.02}, "birefringence_at_long_wavelengths": 0.445, "birefringence_at_589_nm": 0.503, "abbe_number": null, "onset_of_direct_absorption_at_1_per_μm_eV": 0.81, "onset_above_band_gap_eV": 0.07, "onset_of_direct_absorption_at_10_per_μm_eV": 0.98, "direct_absorption_at_589_nm_per_μm": 14, "efficiency_of_an_ideal_solar_cell_0.5_μm_thick_by_direct_absorption_percent": 17.0}, "structure": {"cell": {"a": 14.811, "c": 10.218}, "sites": [["Co", "3a", 0, 0, 0], ["Sc", "3b", 0, 0, 0.5], ["Sc", "18f", 0.0426, 0.1513, 0.8673], ["I", "18f", 0.0216, 0.5877, 0.6611], ["I", "18f", 0.0513, 0.1779, 0.3359]], "relaxed_in": "r²SCAN+rVV10", "starting_structure": "a calculated one from the Materials Project"}, "ground_state": {"method": "r²SCAN+rVV10", "program": "dft", "energy_above_hull_meV_per_atom": 0, "magnetic_order": "none"}, "notes_on_the_results": {"notes": ["The shift to HSE06's gap, of 0.43 eV, is probably set by d or f levels. It would then be false for the other transitions, and this spectrum far from the real one.", "Every transition is moved up by 0.43 eV, which makes the least direct gap 0.80 eV, as in HSE06. The band gap in HSE06 is 0.74 eV, and without phonons nothing is absorbed between the two.", "The transition across r²SCAN+rVV10's least direct gap, at a point near k = (0.05, −0.01, 0.72), is forbidden or nearly so: its Kane energy 2|p|²/m is under 0.01 eV. The first transition at that point whose mean Kane energy is 1 eV or more lies 2.68 eV higher.", "The polarisations' onsets lie close together: their spread, from where one reaches 1 per μm to where all do, is 0.03 eV.", "Up to 8 eV, the mean ε₂, smoothed by 0.1 eV, has 6 peaks, of which the lowest in energy and the most prominent are 5.8 at 1.0 eV, 3.8 at 2.6 eV, 5.6 at 3.4 eV and 6.8 at 4.2 eV.", "Light of 589 nm lies above the direct gap, so the index there is the real part of a complex one, which we haven't tested and which can change fast with the wavelength. The mean index doesn't rise from 656 nm to 486, where it is 2.97 and 2.90, so it has no Abbe number.", "Sunlight (AM1.5G) offers 58.0 mA/cm² above the band gap of 0.74 eV, of which a film 500 nm thick on a mirror, with no reflection at its front, absorbs 40.5 by direct transitions. With only the radiative loss of a perfect absorber with that gap, a film's efficiency would be 17.0%. That is as uncertain as the absorption near the edge.", "The shift exceeds the gap that it corrects, so the strength of the absorption near the edge is uncertain. If p, d or f levels of I form a band edge, spin–orbit coupling mixes them, which can brighten a weak or forbidden transition, though not one that parity forbids.", "If this gap lies between the filled and the empty d levels of Co, HSE06 may overstate it, since in pyrite it sets such levels over 1 eV farther apart than GW does (Zhang and Jiang, 2021, Front. Chem. 9, 747972). The onsets would then be too high, and the index too low.", "The remaining notes are on the crystal's structure and ground state.", "The ground state's band edges weren't searched for again with spin–orbit coupling, so its gap with that may be too wide.", "In r²SCAN+rVV10, a gap as narrow as this crystal's is often half the real one, or less."], "on_the_method": {"known_error": "In our test on pyrite, in which so large a shift was set by d levels, this method put the edge of absorption over 1 eV too high."}}, "run_times": {"this_property": ["HSE06 single point with band energies (20 atoms, 3×3×3 k-mesh, bands at 5 k-points): 40 s on 32 vCPUs (AMD EPYC).", "HSE06 single point (20 atoms, 3×3×3 k-mesh): 29 s on 32 vCPUs (AMD EPYC).", "r²SCAN+rVV10 single point with independent-particle optics (20 atoms, 4×4×4 k-mesh, 301 bands, k·p interpolation between the k-points): 70 s on 16 vCPUs (AMD EPYC).", "r²SCAN+rVV10 single point with independent-particle optics (20 atoms, 4×4×4 k-mesh, 1 k-point for the optics, 67 empty bands): 35 s on 16 vCPUs (AMD EPYC).", "Together these used 65 vCPU-minutes."]}}